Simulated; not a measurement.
{"series": "The resistance that guests add to the Σ5 (310)[001] symmetric tilt boundary of NiAl (CsCl type)", "what_changes": "the guest", "about": "These values are gathered from the members' own records, and the series may have further members that aren't given here. A pair of members is compared in the methods that have both. The methods disagree on it if two put it in opposite orders, each by more than any stated margin, and it's otherwise too close to tell if one is within that margin. Signs are counted likewise. A percentage is null where the mean size is within the margin. Agreement between methods doesn't show that they're right.", "quantities": [{"quantity": "the added specific resistance at 1.29 guests per nm², in fΩ m²", "methods_and_checks": [{"for": ["Ag in place of Al", "Ag in place of Ni", "Al in place of Ni", "B as an interstitial", "C as an interstitial", "Cl in place of Al", "Cl in place of Ni", "Cu in place of Al", "Cu in place of Ni", "F as an interstitial", "H as an interstitial", "Mg in place of Al", "Mg in place of Ni", "Mo in place of Al", "Mo in place of Ni", "N as an interstitial", "Ni in place of Al", "O as an interstitial", "P in place of Al", "P in place of Ni", "Ru in place of Al", "Ru in place of Ni", "S in place of Al", "S in place of Ni", "Si in place of Al", "Si in place of Ni", "Sn in place of Al", "Sn in place of Ni", "Ta in place of Al", "Ta in place of Ni", "Ti in place of Al", "W in place of Al", "W in place of Ni", "Zn in place of Al", "Zn in place of Ni"], "about": "Landauer transmission from plane-wave DFT, in r²SCAN, PBEsol and LAK (the meta-GGA of Lebeda, Aschebrock and Kümmel), across one flat, ordered boundary that r²SCAN relaxed from potentials' proposals. The resistance leaves out the perfect crystals' ballistic one. We found no usable measurement of what a known amount of an impurity adds to a boundary's resistance. On elemental metals' clean boundaries this method missed its lab check, as in earlier studies, since real polycrystals resisted up to several times as much. The guests are an ordered array, relaxed from the lowest site that a dilute search found."}, {"for": ["Co in place of Al", "Co in place of Ni", "Mn in place of Al", "Mn in place of Ni", "Ti in place of Ni"], "about": "The resistance leaves out the perfect crystals' ballistic one. We found no usable measurement of what a known amount of an impurity adds to a boundary's resistance. On elemental metals' clean boundaries this method missed its lab check, as in earlier studies, since real polycrystals resisted up to several times as much. The guests are an ordered array, relaxed from the lowest site that a dilute search found."}], "members": [{"member": "Ag in place of Al", "note": "The clean boundary has 0.575 fΩ m² in r²SCAN. In r²SCAN and PBEsol and LAK this cell or the clean one lacks the second, refined self-consistent run, so their difference is less sure.", "r²SCAN": 0.004, "PBEsol": 0.007, "LAK": 0.004}, {"member": "Ag in place of Ni", "note": "The clean boundary has 0.575 fΩ m² in r²SCAN. In r²SCAN and PBEsol and LAK this cell or the clean one lacks the second, refined self-consistent run, so their difference is less sure.", "r²SCAN": 0.042, "PBEsol": 0.037, "LAK": 0.048}, {"member": "Al in place of Ni", "note": "The clean boundary has 0.575 fΩ m² in r²SCAN. In r²SCAN and PBEsol and LAK this cell or the clean one lacks the second, refined self-consistent run, so their difference is less sure.", "r²SCAN": 0.07, "PBEsol": 0.066, "LAK": 0.073}, {"member": "B as an interstitial", "note": "The clean boundary has 0.574 fΩ m² in r²SCAN.", "r²SCAN": 0.042, "PBEsol": 0.04, "LAK": 0.047}, {"member": "C as an interstitial", "note": "The clean boundary has 0.574 fΩ m² in r²SCAN.", "r²SCAN": 0.144, "PBEsol": 0.142, "LAK": 0.147}, {"member": "Cl in place of Al", "note": "The clean boundary has 0.575 fΩ m² in r²SCAN. In r²SCAN and PBEsol and LAK this cell or the clean one lacks the second, refined self-consistent run, so their difference is less sure.", "r²SCAN": 0.188, "PBEsol": 0.181, "LAK": 0.2}, {"member": "Cl in place of Ni", "note": "The clean boundary has 0.574 fΩ m² in r²SCAN.", "r²SCAN": 0.223, "PBEsol": 0.217, "LAK": 0.234}, {"member": "Co in place of Al", "r²SCAN": -0.005, "PBEsol": 0.094, "LDA": 0.089}, {"member": "Co in place of Ni", "r²SCAN": 0.102, "PBEsol": 0.054, "LDA": 0.053}, {"member": "Cu in place of Al", "note": "The clean boundary has 0.575 fΩ m² in r²SCAN. In r²SCAN and PBEsol and LAK this cell or the clean one lacks the second, refined self-consistent run, so their difference is less sure.", "r²SCAN": -0.028, "PBEsol": -0.021, "LAK": -0.034}, {"member": "Cu in place of Ni", "note": "The clean boundary has 0.575 fΩ m² in r²SCAN. In r²SCAN and PBEsol and LAK this cell or the clean one lacks the second, refined self-consistent run, so their difference is less sure.", "r²SCAN": 0.001, "PBEsol": 0.0, "LAK": 0.001}, {"member": "F as an interstitial", "note": "The clean boundary has 0.575 fΩ m² in r²SCAN.", "r²SCAN": 0.09, "PBEsol": 0.083, "LAK": 0.099}, {"member": "H as an interstitial", "note": "The clean boundary has 0.574 fΩ m² in r²SCAN.", "r²SCAN": 0.02, "PBEsol": 0.017, "LAK": 0.025}, {"member": "Mg in place of Al", "note": "The clean boundary has 0.575 fΩ m² in r²SCAN. In r²SCAN and PBEsol and LAK this cell or the clean one lacks the second, refined self-consistent run, so their difference is less sure.", "r²SCAN": -0.006, "PBEsol": -0.004, "LAK": -0.006}, {"member": "Mg in place of Ni", "note": "The clean boundary has 0.575 fΩ m² in r²SCAN. In r²SCAN and PBEsol and LAK this cell or the clean one lacks the second, refined self-consistent run, so their difference is less sure.", "r²SCAN": 0.088, "PBEsol": 0.083, "LAK": 0.093}, {"member": "Mn in place of Al", "r²SCAN": 0.02, "PBEsol": 0.038, "LDA": 0.045}, {"member": "Mn in place of Ni", "r²SCAN": 0.182, "PBEsol": 0.175, "LDA": 0.173}, {"member": "Mo in place of Al", "note": "The clean boundary has 0.575 fΩ m² in r²SCAN. In r²SCAN and PBEsol and LAK this cell or the clean one lacks the second, refined self-consistent run, so their difference is less sure.", "r²SCAN": 0.253, "PBEsol": 0.275, "LAK": 0.245}, {"member": "Mo in place of Ni", "note": "The clean boundary has 0.575 fΩ m² in r²SCAN. In r²SCAN and PBEsol and LAK this cell or the clean one lacks the second, refined self-consistent run, so their difference is less sure.", "r²SCAN": 0.282, "PBEsol": 0.27, "LAK": 0.297}, {"member": "N as an interstitial", "note": "The clean boundary has 0.574 fΩ m² in r²SCAN.", "r²SCAN": 0.147, "PBEsol": 0.14, "LAK": 0.164}, {"member": "Ni in place of Al", "note": "The clean boundary has 0.575 fΩ m² in r²SCAN. In r²SCAN and PBEsol and LAK this cell or the clean one lacks the second, refined self-consistent run, so their difference is less sure.", "r²SCAN": -0.017, "PBEsol": -0.01, "LAK": -0.023}, {"member": "O as an interstitial", "note": "The clean boundary has 0.575 fΩ m² in r²SCAN.", "r²SCAN": 0.08, "PBEsol": 0.075, "LAK": 0.084}, {"member": "P in place of Al", "note": "The clean boundary has 0.575 fΩ m² in r²SCAN. In r²SCAN and PBEsol and LAK this cell or the clean one lacks the second, refined self-consistent run, so their difference is less sure.", "r²SCAN": 0.136, "PBEsol": 0.129, "LAK": 0.144}, {"member": "P in place of Ni", "note": "The clean boundary has 0.575 fΩ m² in r²SCAN. In r²SCAN and PBEsol and LAK this cell or the clean one lacks the second, refined self-consistent run, so their difference is less sure.", "r²SCAN": 0.177, "PBEsol": 0.17, "LAK": 0.182}, {"member": "Ru in place of Al", "note": "The clean boundary has 0.575 fΩ m² in r²SCAN. In r²SCAN and PBEsol and LAK this cell or the clean one lacks the second, refined self-consistent run, so their difference is less sure.", "r²SCAN": 0.179, "PBEsol": 0.176, "LAK": 0.188}, {"member": "Ru in place of Ni", "note": "The clean boundary has 0.575 fΩ m² in r²SCAN. In r²SCAN and PBEsol and LAK this cell or the clean one lacks the second, refined self-consistent run, so their difference is less sure.", "r²SCAN": 0.027, "PBEsol": 0.023, "LAK": 0.032}, {"member": "S in place of Al", "note": "The clean boundary has 0.575 fΩ m² in r²SCAN. In r²SCAN and PBEsol and LAK this cell or the clean one lacks the second, refined self-consistent run, so their difference is less sure.", "r²SCAN": 0.248, "PBEsol": 0.237, "LAK": 0.263}, {"member": "S in place of Ni", "note": "The clean boundary has 0.575 fΩ m² in r²SCAN. In r²SCAN and PBEsol and LAK this cell or the clean one lacks the second, refined self-consistent run, so their difference is less sure.", "r²SCAN": 0.222, "PBEsol": 0.214, "LAK": 0.227}, {"member": "Si in place of Al", "note": "The clean boundary has 0.575 fΩ m² in r²SCAN. In r²SCAN and PBEsol and LAK this cell or the clean one lacks the second, refined self-consistent run, so their difference is less sure.", "r²SCAN": 0.057, "PBEsol": 0.054, "LAK": 0.062}, {"member": "Si in place of Ni", "note": "The clean boundary has 0.575 fΩ m² in r²SCAN. In r²SCAN and PBEsol and LAK this cell or the clean one lacks the second, refined self-consistent run, so their difference is less sure.", "r²SCAN": 0.121, "PBEsol": 0.115, "LAK": 0.125}, {"member": "Sn in place of Al", "note": "The clean boundary has 0.575 fΩ m² in r²SCAN. In r²SCAN and PBEsol and LAK this cell or the clean one lacks the second, refined self-consistent run, so their difference is less sure.", "r²SCAN": 0.039, "PBEsol": 0.036, "LAK": 0.044}, {"member": "Sn in place of Ni", "note": "The clean boundary has 0.575 fΩ m² in r²SCAN. In r²SCAN and PBEsol and LAK this cell or the clean one lacks the second, refined self-consistent run, so their difference is less sure.", "r²SCAN": 0.093, "PBEsol": 0.085, "LAK": 0.1}, {"member": "Ta in place of Al", "note": "The clean boundary has 0.575 fΩ m² in r²SCAN. In r²SCAN and PBEsol and LAK this cell or the clean one lacks the second, refined self-consistent run, so their difference is less sure.", "r²SCAN": 0.236, "PBEsol": 0.234, "LAK": 0.231}, {"member": "Ta in place of Ni", "note": "The clean boundary has 0.575 fΩ m² in r²SCAN. In r²SCAN and PBEsol and LAK this cell or the clean one lacks the second, refined self-consistent run, so their difference is less sure.", "r²SCAN": 0.401, "PBEsol": 0.39, "LAK": 0.415}, {"member": "Ti in place of Al", "note": "The clean boundary has 0.575 fΩ m² in r²SCAN. In r²SCAN and PBEsol and LAK this cell or the clean one lacks the second, refined self-consistent run, so their difference is less sure.", "r²SCAN": 0.165, "PBEsol": 0.167, "LAK": 0.163}, {"member": "Ti in place of Ni", "r²SCAN": 0.347, "PBEsol": 0.405, "LDA": 0.401}, {"member": "W in place of Al", "note": "The clean boundary has 0.575 fΩ m² in r²SCAN. In r²SCAN and PBEsol and LAK this cell or the clean one lacks the second, refined self-consistent run, so their difference is less sure.", "r²SCAN": 0.365, "PBEsol": 0.36, "LAK": 0.365}, {"member": "W in place of Ni", "note": "The clean boundary has 0.575 fΩ m² in r²SCAN. In r²SCAN and PBEsol and LAK this cell or the clean one lacks the second, refined self-consistent run, so their difference is less sure.", "r²SCAN": 0.325, "PBEsol": 0.314, "LAK": 0.34}, {"member": "Zn in place of Al", "note": "The clean boundary has 0.575 fΩ m² in r²SCAN. In r²SCAN and PBEsol and LAK this cell or the clean one lacks the second, refined self-consistent run, so their difference is less sure.", "r²SCAN": -0.022, "PBEsol": -0.017, "LAK": -0.025}, {"member": "Zn in place of Ni", "note": "The clean boundary has 0.575 fΩ m² in r²SCAN. In r²SCAN and PBEsol and LAK this cell or the clean one lacks the second, refined self-consistent run, so their difference is less sure.", "r²SCAN": 0.019, "PBEsol": 0.018, "LAK": 0.021}], "agreement": {"margin": 0.017, "PBEsol against r²SCAN": {"on_each_member's_sign": {"agree": 33, "disagree": 0, "too_close_to_tell": 7}, "on_each_pair's_order": {"agree": 684, "disagree": 13, "too_close_to_tell": 83}, "mean_difference": 0.0003, "mean_absolute_difference_as_percent_of_the_mean_size": 8.3, "mean_absolute_difference_in_changes_between_members_as_percent_of_their_mean_size": 12.4}, "LAK against r²SCAN": {"on_each_member's_sign": {"agree": 31, "disagree": 0, "too_close_to_tell": 4}, "on_each_pair's_order": {"agree": 548, "disagree": 0, "too_close_to_tell": 47}, "mean_difference": 0.00469, "mean_absolute_difference_as_percent_of_the_mean_size": 4.9, "mean_absolute_difference_in_changes_between_members_as_percent_of_their_mean_size": 5.5}, "LDA against r²SCAN": {"on_each_member's_sign": {"agree": 4, "disagree": 0, "too_close_to_tell": 1}, "on_each_pair's_order": {"agree": 7, "disagree": 2, "too_close_to_tell": 1}, "mean_difference": 0.023, "mean_absolute_difference_as_percent_of_the_mean_size": 35.2, "mean_absolute_difference_in_changes_between_members_as_percent_of_their_mean_size": 40.3}}}, {"quantity": "the added specific resistance at 3.86 guests per nm², in fΩ m²", "methods_and_checks": [{"for": ["Ag in place of Al", "Ag in place of Ni", "Al in place of Ni", "B as an interstitial", "C as an interstitial", "Cl in place of Al", "Cl in place of Ni", "Cu in place of Al", "Cu in place of Ni", "F as an interstitial", "H as an interstitial", "Mg in place of Al", "Mg in place of Ni", "Mo in place of Al", "Mo in place of Ni", "N as an interstitial", "Ni in place of Al", "O as an interstitial", "P in place of Al", "P in place of Ni", "Ru in place of Al", "Ru in place of Ni", "S in place of Al", "S in place of Ni", "Si in place of Al", "Si in place of Ni", "Sn in place of Al", "Sn in place of Ni", "Ta in place of Al", "Ta in place of Ni", "Ti in place of Al", "Ti in place of Ni", "W in place of Al", "W in place of Ni", "Zn in place of Al", "Zn in place of Ni"], "about": "Landauer transmission from plane-wave DFT, in r²SCAN, PBEsol and LAK (the meta-GGA of Lebeda, Aschebrock and Kümmel), across one flat, ordered boundary that r²SCAN relaxed from potentials' proposals. The resistance leaves out the perfect crystals' ballistic one. We found no usable measurement of what a known amount of an impurity adds to a boundary's resistance. On elemental metals' clean boundaries this method missed its lab check, as in earlier studies, since real polycrystals resisted up to several times as much. The guests are an ordered array, relaxed from the lowest site that a dilute search found."}, {"for": ["Co in place of Al", "Co in place of Ni", "Mn in place of Al", "Mn in place of Ni"], "about": "The resistance leaves out the perfect crystals' ballistic one. We found no usable measurement of what a known amount of an impurity adds to a boundary's resistance. On elemental metals' clean boundaries this method missed its lab check, as in earlier studies, since real polycrystals resisted up to several times as much. The guests are an ordered array, relaxed from the lowest site that a dilute search found."}], "members": [{"member": "Ag in place of Al", "note": "The clean boundary has 0.575 fΩ m² in r²SCAN. From its start at the searched site the grains slid by 0.4 Å, and neighbours' distances changed by up to 0.3 Å. So the boundary has changed its form, and the added resistance includes that. In r²SCAN and PBEsol and LAK this cell or the clean one lacks the second, refined self-consistent run, so their difference is less sure.", "r²SCAN": 0.113, "PBEsol": 0.113, "LAK": 0.12}, {"member": "Ag in place of Ni", "note": "The clean boundary has 0.575 fΩ m² in r²SCAN. In r²SCAN and PBEsol and LAK this cell or the clean one lacks the second, refined self-consistent run, so their difference is less sure.", "r²SCAN": 0.137, "PBEsol": 0.125, "LAK": 0.151}, {"member": "Al in place of Ni", "note": "The clean boundary has 0.575 fΩ m² in r²SCAN. From its start at the searched site the grains slid by 0.7 Å, and neighbours' distances changed by up to 0.4 Å. So the boundary has changed its form, and the added resistance includes that. In r²SCAN and PBEsol and LAK this cell or the clean one lacks the second, refined self-consistent run, so their difference is less sure.", "r²SCAN": 0.262, "PBEsol": 0.244, "LAK": 0.279}, {"member": "B as an interstitial", "note": "The clean boundary has 0.574 fΩ m² in r²SCAN.", "r²SCAN": 0.263, "PBEsol": 0.256, "LAK": 0.264}, {"member": "C as an interstitial", "note": "The clean boundary has 0.574 fΩ m² in r²SCAN.", "r²SCAN": 0.321, "PBEsol": 0.323, "LAK": 0.318}, {"member": "Cl in place of Al", "note": "The clean boundary has 0.575 fΩ m² in r²SCAN. From its start at the searched site the grains slid by 0.5 Å, and neighbours' distances changed by up to 1.6 Å. So the boundary has changed its form, and the added resistance includes that. In r²SCAN and PBEsol and LAK this cell or the clean one lacks the second, refined self-consistent run, so their difference is less sure.", "r²SCAN": 0.971, "PBEsol": 0.861, "LAK": 1.09}, {"member": "Cl in place of Ni", "note": "The clean boundary has 0.574 fΩ m² in r²SCAN. From its start at the searched site the grains slid by 0.4 Å, and neighbours' distances changed by up to 0.3 Å. So the boundary has changed its form, and the added resistance includes that.", "r²SCAN": 0.52, "PBEsol": 0.486, "LAK": 0.541}, {"member": "Co in place of Al", "r²SCAN": 0.007, "PBEsol": 0.122, "LDA": 0.128}, {"member": "Co in place of Ni", "r²SCAN": 0.23, "PBEsol": 0.126, "LDA": 0.129}, {"member": "Cu in place of Al", "note": "The clean boundary has 0.575 fΩ m² in r²SCAN. In r²SCAN and PBEsol and LAK this cell or the clean one lacks the second, refined self-consistent run, so their difference is less sure.", "r²SCAN": -0.021, "PBEsol": -0.007, "LAK": -0.037}, {"member": "Cu in place of Ni", "note": "The clean boundary has 0.575 fΩ m² in r²SCAN. In r²SCAN and PBEsol and LAK this cell or the clean one lacks the second, refined self-consistent run, so their difference is less sure.", "r²SCAN": 0.024, "PBEsol": 0.02, "LAK": 0.029}, {"member": "F as an interstitial", "note": "The clean boundary has 0.575 fΩ m² in r²SCAN. From its start at the searched site the grains slid by 0.6 Å, and neighbours' distances changed by up to 0.7 Å. So the boundary has changed its form, and the added resistance includes that.", "r²SCAN": 0.57, "PBEsol": 0.551, "LAK": 0.592}, {"member": "H as an interstitial", "note": "The clean boundary has 0.574 fΩ m² in r²SCAN.", "r²SCAN": 0.111, "PBEsol": 0.098, "LAK": 0.124}, {"member": "Mg in place of Al", "note": "The clean boundary has 0.575 fΩ m² in r²SCAN. In r²SCAN and PBEsol and LAK this cell or the clean one lacks the second, refined self-consistent run, so their difference is less sure.", "r²SCAN": 0.022, "PBEsol": 0.023, "LAK": 0.028}, {"member": "Mg in place of Ni", "note": "The clean boundary has 0.575 fΩ m² in r²SCAN. From its start at the searched site the grains slid by 0.7 Å, and neighbours' distances changed by up to 0.4 Å. So the boundary has changed its form, and the added resistance includes that. In r²SCAN and PBEsol and LAK this cell or the clean one lacks the second, refined self-consistent run, so their difference is less sure.", "r²SCAN": 0.343, "PBEsol": 0.317, "LAK": 0.365}, {"member": "Mn in place of Al", "r²SCAN": 0.077, "PBEsol": 0.111, "LDA": 0.124}, {"member": "Mn in place of Ni", "r²SCAN": 0.262, "PBEsol": 0.262, "LDA": 0.267}, {"member": "Mo in place of Al", "note": "The clean boundary has 0.575 fΩ m² in r²SCAN. In r²SCAN and PBEsol and LAK this cell or the clean one lacks the second, refined self-consistent run, so their difference is less sure.", "r²SCAN": 0.492, "PBEsol": 0.491, "LAK": 0.511}, {"member": "Mo in place of Ni", "note": "The clean boundary has 0.575 fΩ m² in r²SCAN. In r²SCAN and PBEsol and LAK this cell or the clean one lacks the second, refined self-consistent run, so their difference is less sure.", "r²SCAN": 0.241, "PBEsol": 0.24, "LAK": 0.25}, {"member": "N as an interstitial", "note": "The clean boundary has 0.574 fΩ m² in r²SCAN. From its start at the searched site the grains slid by 0.7 Å, and neighbours' distances changed by up to 0.7 Å. So the boundary has changed its form, and the added resistance includes that.", "r²SCAN": 0.354, "PBEsol": 0.331, "LAK": 0.399}, {"member": "Ni in place of Al", "note": "The clean boundary has 0.575 fΩ m² in r²SCAN. In r²SCAN and PBEsol and LAK this cell or the clean one lacks the second, refined self-consistent run, so their difference is less sure.", "r²SCAN": 0.022, "PBEsol": 0.037, "LAK": 0.006}, {"member": "O as an interstitial", "note": "The clean boundary has 0.575 fΩ m² in r²SCAN. From its start at the searched site the grains slid by 0.4 Å, and neighbours' distances changed by up to 0.4 Å. So the boundary has changed its form, and the added resistance includes that.", "r²SCAN": 0.415, "PBEsol": 0.406, "LAK": 0.419}, {"member": "P in place of Al", "note": "The clean boundary has 0.575 fΩ m² in r²SCAN. From its start at the searched site the grains slid by 0.4 Å, and neighbours' distances changed by up to 0.4 Å. So the boundary has changed its form, and the added resistance includes that. In r²SCAN and PBEsol and LAK this cell or the clean one lacks the second, refined self-consistent run, so their difference is less sure.", "r²SCAN": 0.411, "PBEsol": 0.375, "LAK": 0.449}, {"member": "P in place of Ni", "note": "The clean boundary has 0.575 fΩ m² in r²SCAN. In r²SCAN and PBEsol and LAK this cell or the clean one lacks the second, refined self-consistent run, so their difference is less sure.", "r²SCAN": 0.709, "PBEsol": 0.663, "LAK": 0.743}, {"member": "Ru in place of Al", "note": "The clean boundary has 0.575 fΩ m² in r²SCAN. From its start at the searched site the grains slid by 0.7 Å, and neighbours' distances changed by up to 0.7 Å. So the boundary has changed its form, and the added resistance includes that. In r²SCAN and PBEsol and LAK this cell or the clean one lacks the second, refined self-consistent run, so their difference is less sure.", "r²SCAN": 0.294, "PBEsol": 0.301, "LAK": 0.293}, {"member": "Ru in place of Ni", "note": "The clean boundary has 0.575 fΩ m² in r²SCAN. In r²SCAN and PBEsol and LAK this cell or the clean one lacks the second, refined self-consistent run, so their difference is less sure.", "r²SCAN": 0.067, "PBEsol": 0.065, "LAK": 0.069}, {"member": "S in place of Al", "note": "The clean boundary has 0.575 fΩ m² in r²SCAN. From its start at the searched site the grains slid by 0.5 Å, and neighbours' distances changed by up to 0.4 Å. So the boundary has changed its form, and the added resistance includes that. In r²SCAN and PBEsol and LAK this cell or the clean one lacks the second, refined self-consistent run, so their difference is less sure.", "r²SCAN": 0.979, "PBEsol": 0.908, "LAK": 1.04}, {"member": "S in place of Ni", "note": "The clean boundary has 0.575 fΩ m² in r²SCAN. In r²SCAN and PBEsol and LAK this cell or the clean one lacks the second, refined self-consistent run, so their difference is less sure.", "r²SCAN": 0.749, "PBEsol": 0.698, "LAK": 0.778}, {"member": "Si in place of Al", "note": "The clean boundary has 0.575 fΩ m² in r²SCAN. In r²SCAN and PBEsol and LAK this cell or the clean one lacks the second, refined self-consistent run, so their difference is less sure.", "r²SCAN": 0.217, "PBEsol": 0.203, "LAK": 0.229}, {"member": "Si in place of Ni", "note": "The clean boundary has 0.575 fΩ m² in r²SCAN. From its start at the searched site the grains slid by 0.4 Å, and neighbours' distances changed by up to 0.4 Å. So the boundary has changed its form, and the added resistance includes that. In r²SCAN and PBEsol and LAK this cell or the clean one lacks the second, refined self-consistent run, so their difference is less sure.", "r²SCAN": 0.621, "PBEsol": 0.576, "LAK": 0.662}, {"member": "Sn in place of Al", "note": "The clean boundary has 0.575 fΩ m² in r²SCAN. In r²SCAN and PBEsol and LAK this cell or the clean one lacks the second, refined self-consistent run, so their difference is less sure.", "r²SCAN": 0.131, "PBEsol": 0.117, "LAK": 0.147}, {"member": "Sn in place of Ni", "note": "The clean boundary has 0.575 fΩ m² in r²SCAN. From its start at the searched site the grains slid by 1.0 Å, and neighbours' distances changed by up to 0.9 Å. So the boundary has changed its form, and the added resistance includes that. In r²SCAN and PBEsol and LAK this cell or the clean one lacks the second, refined self-consistent run, so their difference is less sure.", "r²SCAN": 0.349, "PBEsol": 0.313, "LAK": 0.389}, {"member": "Ta in place of Al", "note": "The clean boundary has 0.575 fΩ m² in r²SCAN. From its start at the searched site the grains slid by 0.5 Å, and neighbours' distances changed by up to 0.7 Å. So the boundary has changed its form, and the added resistance includes that. In r²SCAN and PBEsol and LAK this cell or the clean one lacks the second, refined self-consistent run, so their difference is less sure.", "r²SCAN": 0.3, "PBEsol": 0.287, "LAK": 0.311}, {"member": "Ta in place of Ni", "note": "The clean boundary has 0.575 fΩ m² in r²SCAN. In r²SCAN and PBEsol and LAK this cell or the clean one lacks the second, refined self-consistent run, so their difference is less sure.", "r²SCAN": 0.488, "PBEsol": 0.484, "LAK": 0.507}, {"member": "Ti in place of Al", "note": "The clean boundary has 0.575 fΩ m² in r²SCAN. From its start at the searched site the grains slid by 0.4 Å, and neighbours' distances changed by up to 0.6 Å. So the boundary has changed its form, and the added resistance includes that. In r²SCAN and PBEsol and LAK this cell or the clean one lacks the second, refined self-consistent run, so their difference is less sure.", "r²SCAN": 0.324, "PBEsol": 0.294, "LAK": 0.336}, {"member": "Ti in place of Ni", "note": "The clean boundary has 0.575 fΩ m² in r²SCAN. In r²SCAN and PBEsol and LAK this cell or the clean one lacks the second, refined self-consistent run, so their difference is less sure.", "r²SCAN": 0.538, "PBEsol": 0.546, "LAK": 0.554}, {"member": "W in place of Al", "note": "The clean boundary has 0.575 fΩ m² in r²SCAN. From its start at the searched site the grains slid by 0.5 Å, and neighbours' distances changed by up to 0.8 Å. So the boundary has changed its form, and the added resistance includes that. In r²SCAN and PBEsol and LAK this cell or the clean one lacks the second, refined self-consistent run, so their difference is less sure.", "r²SCAN": 0.353, "PBEsol": 0.352, "LAK": 0.351}, {"member": "W in place of Ni", "note": "The clean boundary has 0.575 fΩ m² in r²SCAN. In r²SCAN and PBEsol and LAK this cell or the clean one lacks the second, refined self-consistent run, so their difference is less sure.", "r²SCAN": 0.291, "PBEsol": 0.287, "LAK": 0.311}, {"member": "Zn in place of Al", "note": "The clean boundary has 0.575 fΩ m² in r²SCAN. In r²SCAN and PBEsol and LAK this cell or the clean one lacks the second, refined self-consistent run, so their difference is less sure.", "r²SCAN": -0.035, "PBEsol": -0.025, "LAK": -0.046}, {"member": "Zn in place of Ni", "note": "The clean boundary has 0.575 fΩ m² in r²SCAN. From its start at the searched site the grains slid by 0.6 Å, and neighbours' distances changed by up to 0.5 Å. So the boundary has changed its form, and the added resistance includes that. In r²SCAN and PBEsol and LAK this cell or the clean one lacks the second, refined self-consistent run, so their difference is less sure.", "r²SCAN": 0.18, "PBEsol": 0.168, "LAK": 0.197}], "agreement": {"margin": 0.017, "PBEsol against r²SCAN": {"on_each_member's_sign": {"agree": 38, "disagree": 0, "too_close_to_tell": 2}, "on_each_pair's_order": {"agree": 721, "disagree": 3, "too_close_to_tell": 56}, "mean_difference": -0.0138, "mean_absolute_difference_as_percent_of_the_mean_size": 7.5, "mean_absolute_difference_in_changes_between_members_as_percent_of_their_mean_size": 12.7}, "LAK against r²SCAN": {"on_each_member's_sign": {"agree": 35, "disagree": 0, "too_close_to_tell": 1}, "on_each_pair's_order": {"agree": 604, "disagree": 0, "too_close_to_tell": 26}, "mean_difference": 0.0179, "mean_absolute_difference_as_percent_of_the_mean_size": 6.1, "mean_absolute_difference_in_changes_between_members_as_percent_of_their_mean_size": 8.3}, "LDA against r²SCAN": {"on_each_member's_sign": {"agree": 3, "disagree": 0, "too_close_to_tell": 1}, "on_each_pair's_order": {"agree": 3, "disagree": 0, "too_close_to_tell": 3}, "mean_difference": 0.018, "mean_absolute_difference_as_percent_of_the_mean_size": 47.6, "mean_absolute_difference_in_changes_between_members_as_percent_of_their_mean_size": 77.1}}}]}